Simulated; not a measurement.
{"formula": "Na21Ba14CaN6", "space_group": "C2/m", "property": "electric field gradients and quadrupole couplings", "method": {"name": "r²SCAN", "program": "dft", "known_error": "In our tests on 74 crystals, 83 quadrupole couplings of various elements lay typically 10% from the measured ones, and within 25% four times in five, though small ones can be far off."}, "caution": "Some of these results are doubtful; see the notes after them.", "values": {"sites": null}, "structure": {"cell": {"a": 21.495, "b": 12.645, "c": 16.264, "beta": 129.31}, "sites": [["Na", "2a", 0, 0, 0], ["Na", "4e", 0.25, 0.25, 0], ["Na", "4h", 0, 0.1792, 0.5], ["Na", "4i", 0.1347, 0, 0.4678], ["Na", "4i", 0.1791, 0, 0.0294], ["Na", "4i", 0.1959, 0, 0.2903], ["Na", "4i", 0.4451, 0, 0.5465], ["Na", "8j", 0.1481, 0.3524, 0.7187], ["Na", "8j", 0.1998, 0.2716, 0.5532], ["Ba", "4i", 0.1976, 0, 0.7723], ["Ba", "4i", 0.3749, 0, 0.7366], ["Ba", "4i", 0.3998, 0, 0.088], ["Ba", "8j", 0.0076, 0.2167, 0.2233], ["Ba", "8j", 0.1149, 0.2904, 0.0931], ["Ca", "2b", 0, 0.5, 0], ["N", "4i", 0.3461, 0, 0.88], ["N", "8j", 0.0069, 0.3574, 0.1169]], "relaxed_in": "r²SCAN", "starting_structure": "a calculated one from the Materials Project"}, "ground_state": {"method": "r²SCAN", "program": "dft", "energy_above_hull_meV_per_atom": 1, "magnetic_order": "none"}, "notes_on_the_results": {"notes": ["The gradients are for atoms at rest. Vzz is the tensor's principal value of largest size, in 10²¹ V/m², and η its asymmetry. C_Q is the size of eQVzz/h, for ²³Na, which has spin 3/2 and Q = +104 mb (Stone, IAEA, INDC(NDS)-0833, 2021). A site's number counts its element's sites in the structure's order. None is given as a value, since a gradient at Na didn't settle.", "At Na1, Vzz = +0.90 along b and η = 0.32, so ²³Na has C_Q = 2.26 MHz and its NQR line at 1.15 MHz. A coarser mesh of k-points changes it by 6%.", "At Na2, Vzz = +1.07 at 90° to its shortest bond (to Na) and η = 0.31, so ²³Na has C_Q = 2.69 MHz and its NQR line at 1.37 MHz.", "At Na3, Vzz = +0.25 at 44° to its shortest bond (to Na) and η = 0.67, so ²³Na has C_Q = 0.638 MHz and its NQR line at 0.342 MHz.", "At Na4, Vzz = +0.49 at 71° to its shortest bond (to Na) and η = 0.03, so ²³Na has C_Q = 1.23 MHz and its NQR line at 0.615 MHz. A coarser mesh of k-points changes it by 9%.", "The gradient at Na5 didn't settle, since its Vzz of about +0.10 changes by 0.04 on a coarser mesh of k-points.", "At Na6, Vzz = −0.094 at 65° to its shortest bond (to Na) and η = 0.40, so ²³Na has C_Q = 0.237 MHz and its NQR line at 0.121 MHz. A coarser mesh of k-points changes it by 42%.", "At Na7, Vzz = +0.29 towards a neighbouring Na and η = 0.08, so ²³Na has C_Q = 0.728 MHz and its NQR line at 0.364 MHz. A coarser mesh of k-points changes it by 5%.", "At Na8, Vzz = −0.097 at 89° to its shortest bond (to Na) and η = 0.85, so ²³Na has C_Q = 0.243 MHz and its NQR line at 0.136 MHz. A coarser mesh of k-points changes it by 17%.", "At Na9, Vzz = −0.171 at 65° to its shortest bond (to Na) and η = 0.70, so ²³Na has C_Q = 0.430 MHz and its NQR line at 0.232 MHz. A coarser mesh of k-points changes it by 15%.", "Vzz at other sites: Ba1 −15.2, Ba2 −5.61, Ba3 −4.31, Ba4 −16.2, Ba5 −5.37, Ca −0.40, N1 −1.85, N2 −1.99.", "At another element's site that isn't called unsure, a coarser mesh of k-points may change the gradient by up to a quarter, or by 0.04 × 10²¹ V/m² where it is small."]}, "run_times": {"this_property": ["r²SCAN single point with electric field gradients, 2 runs (42 atoms): 59 s (32 k-points) and 69 s (60 k-points) on 16 vCPUs (AMD EPYC)."]}}